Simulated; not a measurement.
{"formula": "ZnPd2PtO6", "space_group": "Cmmm", "property": "orbital make-up of the electronic states", "method": {"name": "r²SCAN, with Löwdin's projections of the states", "program": "our DFT code", "known_error": "In our tests on 61 crystals, our DFT code and VASP agreed within 0.05 eV on a centre and 1 point on a share nine times in ten, but another choice of orbitals often changes a share by 10 to 60% of itself, and typically moves a centre by 0.1 eV, or by 0.3 for an early metal's d and 0.7 for a metal's p."}, "notes": ["Our DFT code projects the states on free atoms' orbitals, made orthogonal by Löwdin's method, and our own script averages over energy, so counts and shares are approximate.", "A shell's centre is the mean energy of the middle 80% of its filled states, over all its element's atoms, and its marks are the means around their 10% and 90% points. Its count includes its share of the bonds, so a formally empty shell has one too.", "What a shell has below the lowest energy that is counted, as in the 2s bands of N, O and F, is left out, so its count can be short.", "In our tests against measurement (in arXiv:1505.05245 and arXiv:2007.11150), r²SCAN put the d states of Zn and Cd 1.6 to 3.2 eV too high.", "Energies are from the Fermi level, and states are counted down to −12 eV, or −17 for Zn 3d. A shell may have gaps between its marks, so its centre is a mean and needn't be a level. Weight in a distant band can pull a mark far out, and the centre too.", "Densities of states are of both spins, and are converged to about 5%, except beside narrow peaks and in dips. Those at the Fermi level are averaged over about 0.1 eV, so beside a steep edge they take in its tail.", "The rest of the states lies in shells that aren't named, such as most elements' outer s, or in no orbital, as between the atoms. Most metals' empty p shells aren't projected on, so their neighbours' counts and shares take in part of that weight.", "These states are calculated without spin–orbit coupling, which would split Pt 5d."], "caution": "The crystal's structure or ground state is in some doubt; see the notes after the results.", "structure": {"cell": {"a": 7.127, "b": 9.913, "c": 3.132}, "sites": [["Zn", "2a", 0, 0, 0], ["Pd", "4f", 0.25, 0.25, 0.5], ["Pt", "2b", 0.5, 0, 0], ["O", "4j", 0, 0.1492, 0.5], ["O", "8p", 0.2079, 0.3733, 0]], "relaxed_in": "r²SCAN", "starting_structure": "a calculated one from the Open Quantum Materials Database"}, "values": {"filled_shells": {"Zn 3d": {"electrons_per_atom": 9.9, "centre_eV": -5.83, "lower_mark_eV": -6.8, "upper_mark_eV": -4.5}, "Pd 4d": {"electrons_per_atom": 8.0, "centre_eV": -4.61, "lower_mark_eV": -7.8, "upper_mark_eV": -2.1}, "Pt 5d": {"electrons_per_atom": 8.0, "centre_eV": -3.4, "lower_mark_eV": -7.7, "upper_mark_eV": -1.0}, "O 2p": {"electrons_per_atom": 4.9, "centre_eV": -4.84, "lower_mark_eV": -7.9, "upper_mark_eV": -1.8}}, "states_at_the_fermi_level_per_eV_per_atom": 0.067, "mean_states_per_eV_per_atom_in_ranges_from_the_fermi_level": {"−1.5 to 0 eV": 0.27, "−0.3 to 0 eV": 0.085, "0 to 0.3 eV": 0.22, "0 to 1.5 eV": 0.42}, "shares_at_the_fermi_level_percent": {"Pt 5d": 42, "O 2p": 25, "Pd 4d": 22, "the rest": 11}, "states_at_the_fermi_level_per_eV_per_atom_of_its_element": {"Zn 3d": 0.001, "Pd 4d": 0.073, "Pt 5d": 0.28, "O 2p": 0.028}}, "ground_state": {"method": "r²SCAN", "program": "our DFT code", "energy_above_hull_meV_per_atom": 37, "magnetic_order": "none"}, "notes_on_the_results": {"notes": ["Within 1.5 eV of the Fermi level the density of states, per eV and atom and averaged over about 0.1 eV, is highest (0.65) at −0.95 eV. Within 1.5 eV of the Fermi level it is lowest (0.041) at −0.55 eV.", "The remaining notes are on the crystal's structure and ground state.", "The ground state's bands, in r²SCAN, touch or overlap only slightly, and that functional can close a real gap."]}, "run_times": {"this_property": ["Our DFT code, r²SCAN single point with density of states (10 atoms, 396 k-points, 3,024-point k-mesh for the density of states): 17 s on 16 vCPUs (AMD EPYC)."]}}